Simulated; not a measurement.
{"formula": "LaAl3Ge2", "space_group": "P6_3/mmc", "property": "optical response and colour of a metal", "method": {"name": "r²SCAN", "program": "dft", "known_error": "In our tests on 21 metals, its reflectance near 633 nm missed the measured one by 4 percentage points in the median, but by 19 to 28 in copper, TiN and AuAl₂, and in an earlier test by 38 in VN."}, "notes": ["The spectrum is that of independent particles, without local fields or spin–orbit coupling. The free electrons' damping isn't calculated, but taken as 0.1 eV. The transitions between bands are smeared by 0.1 eV, and their lifetimes, which would smooth peaks and dips, are left out.", "A reflectance is a flat surface's at normal incidence, and the colour is that of its mirror reflection in daylight. They and ε are means over polarisations. The film is free-standing and has that mean ε, and the sunlight is AM1.5G. The sphere is far smaller than the wavelength, and a value for a range is a mean over photon energy.", "r²SCAN misplaces the f levels of La, so the transitions from or to them are unreliable.", "The lowest plasmon is taken as the first energy at which ε₁ rises through zero with an ε₂ under 2, or under 5 if that zero is sharp. The strongest peak of energy loss can lie far higher. Over 8 eV ε₁ often grazes zero, so the plasmon can be many eV wide, and another zero could have counted. Its energy hasn't been tested against measurement."], "structure": {"cell": {"a": 4.556, "c": 13.386}, "sites": [["La", "2b", 0, 0, 0.25], ["Al", "2a", 0, 0, 0], ["Al", "4f", "1/3", "2/3", 0.0879], ["Ge", "4f", "1/3", "2/3", 0.6063]], "relaxed_in": "r²SCAN", "starting_structure": "a calculated one from the Alexandria database"}, "values": {"unscreened_plasma_energy_of_free_electrons_eV": 5.53, "least_unscreened_plasma_energy_over_polarisations_eV": 4.08, "polarisation_of_plasmon_and_onset": "across c", "lowest_plasmon_eV": 14.4, "interband_onset_eV": null, "reflectance_percent": {"450 nm": 67, "550 nm": 63, "633 nm": 67, "650 nm": 68}, "permittivity_at_633_nm": {"ε1": -9.6, "ε2": 19}, "interband_ε2": {"0.5 eV": 169, "0.75 eV": 86, "1 eV": 54, "1.25 eV": 45, "1.5 eV": 30, "2 eV": 18, "3 eV": 18, "5 eV": 7.2}, "plasmonic_quality_−ε1/ε2_at_633_nm": 0.52, "colour_CIELAB": {"L*": 84, "a*": 3, "b*": -2, "C*": 3}, "sunlight_absorbed_by_an_opaque_piece_percent": 29, "daylight_through_a_10_nm_film_percent": 20, "width_of_hyperbolic_range_eV": 0.0, "absorption_of_a_small_sphere_in_water_um2_per_um3": {"400 to 700 nm": 9.7, "700 to 1350 nm": 3.1}, "mean_interband_ε2_from_800_to_2500_nm": 70}, "ground_state": {"method": "r²SCAN", "program": "dft", "energy_above_hull_meV_per_atom": 112, "magnetic_order": "none"}, "notes_on_the_results": {"notes": ["The free electrons' plasma energy is 5.53 eV (6.1 across c and 4.1 along c). The plasmon is given for light polarised across c, where the crystal conducts best. With the transitions between bands, the lowest plasmon lies at 14.40 eV, where that polarisation's ε₁ rises through zero and ε₂, with the free electrons' part, is 0.15.", "Up to 8 eV, the mean ε₂ of the transitions between bands has a local peak of 24 at 2.6 eV. For light polarised across c, the ε₂ of the transitions between bands is already over 1 at 0.3 eV, the lowest energy that is looked at, so no onset is given. A clear window, in which it stays under 1 just above the plasmon, is looked for only where the plasmon lies under 5 eV.", "At 633 nm, by axis, ε is −21 + 18i across c and 13 + 19i along c. Depending on the polarisation, it reflects 77% across c and 48% along c, a contrast of 29 points.", "The absorption of a small sphere of it in water has no strong, clear peak between 0.5 and 5 eV, but rises to 60 μm² per μm³ by 5 eV. The sphere's plasmon needs ε₁ near −3.5 and a small ε₂.", "From 1.04 eV to 2.70 eV, ε₁ is negative for one polarisation and positive for another. But to count as hyperbolic it has to be larger in size than ε₂ in both, and no such range is 0.05 eV wide. Within that stretch it comes nearest at 1.88 eV, where ε is −25 + 19i across c and 12 + 18i along c."]}, "run_times": {"this_property": ["r²SCAN single point with independent-particle optics (12 atoms, 400 k-points, 146 bands, k·p interpolation between the k-points): 88 s on 4 vCPUs (AMD EPYC)."]}}